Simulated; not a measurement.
{"step": "the O vacancy + H₂ → 2 H on its cations", "site": "a vacancy of O", "place": "0.1 Å into the amorphous HfO₂ from interface 1, amorphous In₃GaZn₂O₈ under amorphous HfO₂", "stack": "amorphous HfO₂ on amorphous In₃GaZn₂O₈", "series": ["the reactions of one O vacancy (at O113, a vacancy of O) in a stack of amorphous HfO₂ on amorphous In₃GaZn₂O₈, by the reagent", "the step the O vacancy + H₂ → 2 H on its cations, at the O vacancy of amorphous HfO₂ in a stack of amorphous HfO₂ on amorphous In₃GaZn₂O₈, by its depth at interface 1, amorphous In₃GaZn₂O₈ under amorphous HfO₂", "the O vacancy + H₂ → 2 H on its cations, at the vacancy that O113 leaves in a stack of amorphous HfO₂ on amorphous InGa₃Zn₂O₈, and in stacks made from the same glass, by the channel's share of In among In and Ga"], "model": "The clean cell has 260 atoms and is 11.0 × 11.0 Å in the plane. It repeats 14 Å of amorphous In₃GaZn₂O₈ and 12 Å of amorphous HfO₂, with no vacuum. The periodic stack has 14 Å of amorphous In₃GaZn₂O₈ and 12 Å of amorphous HfO₂, with two abrupt interfaces and no hydrogen. Both glasses were melted and quenched together, with walls to keep their cations from mixing, on the learned potential NEP89, and then annealed on the learned potential PET-MAD, while a restraint kept the layers from polarising along the normal. This one was chosen from 8 that r²SCAN relaxed, by their energies, gaps, built-in fields and odd coordinations. It was quenched as InGaZnO₄, and In then replaced half of the Ga, evenly in depth and on the sites with more neighbours. r²SCAN aged it by keeping whichever of 812 local disturbances lowered it, and relaxed its atoms and its period at a fixed area. The glass rearranged on that replacement, with atoms moving by up to 2.3 Å, so a site may have other neighbours than in the InGaZnO₄ stack. The disorder of so small a cell leaves a built-in field of about 0.4 V/nm in the amorphous In₃GaZn₂O₈, in r²SCAN. It is one model of many possible local structures.", "method": "Plane-wave PAW DFT in our DFT code, with waves that fade out about a cutoff of 510 eV and end at 561, the one k-point (¼, ¼, ¼) and 0.01 eV of Gaussian smearing. A model of springs sketched routes for this step, with its possible partners and the sides from which they meet. A learned potential followed those, and proposed 3 routes. The meta-GGA r²SCAN took a single point at each one's top, and relaxed the ends of each, with all atoms free in a fixed lattice. It ran a climbing-image nudged elastic band of five inner images on 3 of them, and the one with about the lowest top is given, with a preference for the named bonds and for low ends. The values in the screened hybrid HSE06, the double range-separated hybrid HISS, r²SCAN+rVV10 and the GGA RPBE are single points on r²SCAN's structures. The periodic images of each stage's fitted dipole are removed by this study's own model of layered dielectrics. Every functional's start, top and end were solved with a search for lower electronic states. This is one step at one site of one model, and another mechanism can be lower. The energies have no vibrations, tunnelling or temperature.", "known_errors": "Against 10 measured activation energies of H₂'s reaction with dangling bonds and of the H's loss, with zero-point terms, HSE06 was 0.35 eV off on average (16% of their size). That missed our marks, but beat predicting no change between like cases. The others' mean misses were: HISS 0.36 eV (17%), r²SCAN 0.39 eV (18%). At the Si and Ge of a channel, its barriers counted from H₂ in the gas were on average 0.33 eV too low (21%), and its energies to free an H atom 0.48 eV too high (18%). Some of the measured barriers count from H₂ dissolved in the oxide, which could move that first error by 0.1 eV (6%) either way. Those are all in Si, SiGe, SiC or SiO₂, and no other material's, passivant's or step's energy was checked. In 162 cases drawn at random, a wider search from another seed found a top over 0.1 eV lower in r²SCAN for 11, by up to 1.05 eV (65% of its barrier). In 124 cases, VASP's r²SCAN barrier on the same structures differed by 0.01 eV on average (0.9%).", "notes": ["The hybrids' values are single points on r²SCAN's path.", "In HSE06, HISS, r²SCAN, r²SCAN+rVV10 and RPBE the start has two electrons in the stack's own bands, or on atoms further from the site. Its energy then may depend on this thin cell, so no barrier or reaction energy uses it.", "In HSE06, HISS, r²SCAN, r²SCAN+rVV10 and RPBE the top has an electron in the stack's own bands, or on atoms further from the site. Its energy then may depend on this thin cell, so no barrier or reaction energy uses it."], "conventions": "The reaction energy is the end's less the start's. Each is this route's own local minimum, with the reactants or the products side by side, and their lowest form can lie well under it. Atoms keep their numbers in the clean stack, but for added ones and the site's own H, which follow those, and z runs across the layers. Each near atom is given in one periodic image, so a bond may cross the cell's edge. An IAO charge is an atom's charge in our DFT code's intrinsic atomic orbitals.", "bonds_in_r²SCAN": {"broken": ["In34–O209", "Zn51–O95", "Hf161–H261", "H261–H262"], "formed": ["Zn51–H261", "Zn51–H262", "Hf144–H261", "Hf161–H262"]}, "paths": {"r²SCAN": {"note": "These energies are of the electronic state that the band followed. With the atoms unmoved, the search for lower states lowered the top by 0.11 eV. Only the start, top and end were searched.", "distance_along_it_angstrom": [0.0, 0.91, 1.84, 2.71, 3.63, 4.76, 5.71], "uncorrected_energy_eV": [0.0, 0.07, 0.05, 0.29, 1.82, 0.47, 0.3], "lengths_angstrom": {"In34–O209": [2.3, 2.31, 2.34, 2.59, 2.75, 2.82, 2.82], "Zn51–O95": [1.91, 1.9, 1.91, 1.92, 2.04, 2.62, 2.94], "Zn51–H261": [2.58, 2.56, 2.3, 2.38, 1.67, 1.6, 1.62], "Zn51–H262": [2.31, 2.3, 2.54, 2.22, 2.2, 1.74, 1.64], "Hf144–H261": [4.94, 5.02, 4.67, 4.11, 3.85, 3.0, 2.41], "Hf161–H261": [2.25, 2.22, 2.57, 3.09, 3.24, 4.07, 4.67], "Hf161–H262": [2.29, 2.21, 2.48, 2.53, 2.03, 1.86, 1.92], "Hf178–H261": [3.13, 3.51, 3.43, 2.85, 2.76, 2.34, 2.9], "H261–H262": [0.76, 0.75, 0.75, 0.74, 1.24, 2.41, 2.78]}}}, "hydrogen's_vibrations_in_r²SCAN": {"moving_atoms_with_all_others_held": ["H261", "H262"], "harmonic_modes_per_cm": {"start": [378, 502, 533, 802, 1040, 4107], "top": ["1253i", 564, 676, 847, 1070, 1400], "end": [554, 665, 730, 766, 1572, 1962]}, "zero_point_energy_to_add_eV": {"barrier": {"H": -0.174, "D": -0.123}, "reverse_barrier": {"H": -0.105, "D": -0.074}, "reaction_energy": {"H": -0.069, "D": -0.049}}}, "electrons_in_HSE06": {"gap of amorphous In₃GaZn₂O₈, eV": 2.26, "start": {"iao_charges": {"H261": 0.04, "H262": 0.02, "Zn51": 1.5, "Hf144": 1.56, "Hf178": 1.48}}, "top": {"iao_charges": {"H261": -0.25, "H262": -0.19, "Zn51": 1.46, "Hf144": 1.56, "Hf178": 1.47}, "hirshfeld_spins": {"H262": 0.18, "Hf161": 0.17, "H261": 0.15, "Zn51": 0.13}}, "end": {"iao_charges": {"H261": -0.47, "H262": -0.47, "Zn51": 1.45, "Hf144": 1.56, "Hf178": 1.48}, "localised orbitals over the valence edge of amorphous In₃GaZn₂O₈": [{"eV": -0.12, "spin": "both", "filling": 1.0, "largest_shares": {"H262": 0.21, "O114": 0.1, "Zn51": 0.08, "O209": 0.07}}, {"eV": 0.13, "spin": "both", "filling": 1.0, "largest_shares": {"H261": 0.31, "H262": 0.09, "Zn51": 0.09, "O193": 0.07}}]}}, "ends_in_r²SCAN": {"start": [{"atom": "H261", "bonds_angstrom": {"H262": 0.758, "Hf161": 2.251}, "bond_angles_degrees": [83.6]}, {"atom": "H262", "bonds_angstrom": {"H261": 0.758}}, {"atom": "Zn51", "bonds_angstrom": {"O257": 1.818, "O114": 1.881, "O95": 1.905}, "bond_angles_degrees": [92.5, 127.4, 136.2]}, {"atom": "Hf144", "bonds_angstrom": {"O237": 1.993, "O193": 2.012, "O128": 2.079, "O91": 2.099, "O212": 2.153, "O195": 2.331}}, {"atom": "Hf178", "bonds_angstrom": {"O242": 1.972, "O88": 2.014, "O137": 2.044, "O193": 2.051, "O97": 2.206, "O252": 2.301}}], "end": [{"atom": "H261", "bonds_angstrom": {"Zn51": 1.617, "Hf144": 2.412}, "bond_angles_degrees": [157.7]}, {"atom": "H262", "bonds_angstrom": {"Zn51": 1.645, "Hf161": 1.919}, "bond_angles_degrees": [162.6]}, {"atom": "Zn51", "bonds_angstrom": {"H261": 1.617, "H262": 1.645, "O257": 1.902, "O114": 1.946}, "bond_angles_degrees": [90.8, 95.8, 101.7, 113.9, 117.3, 135.3]}, {"atom": "Hf144", "bonds_angstrom": {"O237": 1.999, "O193": 2.01, "O91": 2.104, "O128": 2.121, "O212": 2.172, "H261": 2.412, "O195": 2.468}}, {"atom": "Hf178", "bonds_angstrom": {"O242": 1.981, "O88": 2.024, "O193": 2.041, "O137": 2.048, "O97": 2.23, "O252": 2.351}}]}, "near_atoms_in_r²SCAN_angstrom": {"start": {"H262": [0.08, 0.0, -0.29], "H261": [-0.03, 0.17, 0.44], "Hf161": [-1.28, -1.71, 0.4], "Zn51": [0.0, 2.08, -1.3], "O72": [0.43, -1.79, 1.64], "O114": [0.82, 0.6, -2.13], "O213": [0.51, -2.39, -0.75], "Zn60": [2.09, -1.5, 0.74], "O257": [-1.19, 2.33, 0.05], "O137": [-0.21, 0.7, 2.53], "O210": [-2.44, -0.16, 1.26], "O104": [-2.2, -1.19, -1.57], "In33": [0.9, -1.6, -2.61], "O259": [3.16, -0.62, -0.73], "O242": [2.68, 0.27, 1.68], "Hf178": [1.62, 1.6, 2.68], "In23": [2.95, 0.94, -2.28], "O193": [1.78, 3.14, 1.33], "O95": [0.28, 3.2, -2.82], "In34": [0.4, 1.19, -4.21], "O209": [-0.37, -0.98, -4.14], "O252": [1.61, 0.03, 4.36], "O212": [3.12, 3.11, -1.62], "Zn57": [0.31, 4.48, 1.58], "O91": [4.57, 1.81, 0.12], "Hf144": [3.52, 3.6, 0.44], "O88": [1.11, 2.71, 4.28], "O97": [3.53, 2.03, 3.71], "O237": [3.06, -5.49, 0.1], "O128": [4.67, 3.92, 2.14], "O195": [-5.43, 4.36, -0.38]}, "top, those over 0.1 Å from the start": {"H262": [0.0, 0.0, 0.0], "H261": [0.88, 0.87, 0.08], "Hf161": [-1.17, -1.62, 0.37], "Zn51": [0.27, 1.91, -1.07], "O114": [0.75, 0.54, -2.4], "Zn60": [2.1, -1.39, 0.73], "O104": [-2.18, -1.19, -1.69], "O242": [2.78, 0.29, 1.77], "O193": [1.87, 3.27, 1.48], "O95": [0.34, 3.15, -2.69], "In34": [0.43, 1.4, -4.27], "O209": [-0.4, -1.22, -4.33]}, "end, those over 0.1 Å from the start": {"H262": [-0.13, -0.11, -0.09], "H261": [1.79, 1.91, -0.19], "Hf161": [-1.19, -1.64, 0.36], "Zn51": [0.35, 1.35, -0.67], "O114": [0.78, 0.56, -2.39], "O213": [0.51, -2.44, -0.84], "Zn60": [2.08, -1.38, 0.74], "O104": [-2.2, -1.21, -1.7], "O242": [2.77, 0.31, 1.78], "O193": [1.94, 3.41, 1.74], "O95": [0.39, 3.22, -2.95], "In34": [0.45, 1.47, -4.24], "O209": [-0.4, -1.23, -4.31], "O212": [3.29, 3.2, -1.71], "O88": [1.05, 2.6, 4.38]}}, "other_routes_in_r²SCAN": ["Its top lies 0.28 eV over the given one's.", "Its top lies 0.10 eV over the given one's."], "run_times": ["r²SCAN relaxation in our DFT code (260 atoms): 135 s on 16 vCPUs (AMD EPYC).", "r²SCAN single point with a search for lower states in our DFT code, 6 runs (259 to 261 atoms): 209 to 791 s each on 32 vCPUs (AMD EPYC).", "sketches of the reaction's routes from a model of springs: 3 s on 2 vCPUs (AMD EPYC).", "searches for saddles and their ends with a learned potential, and not DFT (261 atoms): 127 s on one shared H100.", "r²SCAN single point in our DFT code, 3 runs (261 atoms): 66 to 94 s each on 16 vCPUs (AMD EPYC).", "r²SCAN relaxation of a reaction's end in our DFT code, 7 runs (259 to 261 atoms): 178 to 512 s each on 16 vCPUs (AMD EPYC, Intel Xeon).", "r²SCAN elastic band in our DFT code, 3 runs (261 atoms): 1,467 to 2,098 s each on 32 vCPUs (AMD EPYC).", "HSE06 single point with a search for lower states in our DFT code, 6 runs (259 to 261 atoms): 63 to 118 s each on one H100.", "HISS single point with a search for lower states in our DFT code, 2 runs (261 atoms): 93 to 186 s each on one H100.", "HISS single point with a search for lower states in our DFT code, 4 runs (259 to 261 atoms): 79 to 153 s each on one H200.", "RPBE single point with a search for lower states in our DFT code, 6 runs (259 to 261 atoms): 126 to 510 s each on 32 vCPUs (AMD EPYC).", "r²SCAN+rVV10 single point with a search for lower states in our DFT code, 6 runs (259 to 261 atoms): 137 to 443 s each on 32 vCPUs (AMD EPYC).", "r²SCAN displacements of hydrogen in our DFT code, 3 runs (261 atoms): 615 to 747 s each on 16 vCPUs (AMD EPYC)."]}